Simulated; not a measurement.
{"material": "amorphous SiO₂/largely crystalline HfO₂ with an oxide layer of 75% Tl and 25% Al", "family": "dipole layers between amorphous silica and largely crystalline hafnia", "design": {"dopant": "Al", "codopant": "Tl", "share": 75}, "added_cations_1e14_per_cm2": {"Al": 1.81, "Tl": 5.44}, "method": "Learned potentials made this structure. NEP89 quenched the two films, and PET-MAD relaxed them, and then, with every mass set to 25 u, melted the middle of the stack at 5000 K, held it at 3200 K for 4.5 ps, cooled it to 1400 K in 9 ps and then to 100 K, and relaxed it. r²SCAN at 500 eV (PAW, Γ point, dipole correction) then relaxed it for up to 12 steps, towards 0.12 eV/Å. Atoms tagged 0 stayed where the potentials put them, and those tagged 2 moved as one body. The undoped stacks' and crystalline oxides' values were calculated beforehand in the DFT code, with the same PAW files. A threshold shift is the vacuum step of a blank, which is the same stack with a layer of HfO₂, less this stack's.", "check_against_measurements": "This method missed its check: for six elements, differences between mean shifts were 0.32 V off, where 0.25 was allowed and predicting no change gives 0.44. That supports a large change's direction, and not its size. The other quantities are unchecked. Measured with Al alone, in other stacks: +40 mV for each 10¹⁴/cm² (Suarez-Segovia et al., IEEE Electron Device Letters), and +0.12 V for 0.56 nm of its oxide (Zheng et al., IEEE Transactions on Electron Devices, 2022). No measured shift was compared for Tl.", "limits": "There is no silicon channel, gate metal or fixed charge, and the layer was put at the interface by hand. The potentials have no explicit long-range electrostatics. PET-MAD's energies favour large dipoles more than r²SCAN's do, so it probably exaggerates differences between layers. The slab's free faces can set its gap. The melt's height is fixed by an assumed volume for each oxide, which the added thickness mostly repeats.", "note": "This is one small glass. Its step scatters from glass to glass by 0.6 to 1.2 V, depending on the layer, so only the mean of many is a prediction. A state's shares are as the DFT code divides it among the atoms, and another division would give other shares.", "zero_of_the_shifts": "The blank only adds HfO₂ to HfO₂, which should shift nothing, yet its vacuum step lies 0.26 ± 0.05 V from that of the stack with no layer, for an unknown cause. So the zero of these shifts is unsure by about that much, and those from the blank were mostly more negative than the measured ones.", "threshold_shift_of_all_cells_V": {"mean": -1.077, "standard_error": 0.091, "cells": 123, "mean_from_the_stack_with_no_layer": -0.815}, "r2SCAN": {"vacuum_step_hafnia_less_silica_eV": 0.993, "slab_gap_eV": 2.134, "highest_filled_state_shares": {"Si": 0.0, "O": 0.5, "Hf": 0.03, "Tl": 0.46, "Al": 0.0}, "lowest_empty_state_shares": {"Si": 0.19, "O": 0.48, "Hf": 0.0, "Tl": 0.33, "Al": 0.0}, "threshold_shift_V": -2.905, "largest_force_left_eV_per_angstrom": 0.114, "dopants": {"Al": {"effective_coordination_number": 4.17, "oxygen_bond_angstrom": 1.791, "share_of_its_oxygens_on_Si": 0.11, "share_of_its_oxygens_on_Hf": 0.89}, "Tl": {"effective_coordination_number": 4.3, "oxygen_bond_angstrom": 2.649, "share_of_its_oxygens_on_Si": 0.48, "share_of_its_oxygens_on_Hf": 0.64}}, "Si_O_Si_bridges": 43, "oxygens_on_one_Si": 9, "O_O_bonds": 0}, "structure_from_the_learned_potentials": {"cell_angstrom": [10.5, 10.5, 29.0], "elements": "Si Si O O O O Si Si O Si Si Si O O Si O O O O O Si Si Si O Si Si O O Si Si O Si O O O O O Si Si O O O O O O O O O O O Si O Si O O O Si O O O Si O O O O O O O O Si Si O O O O O O O O Hf Hf O Hf Hf O O Hf O O Hf Hf O O O Hf O O O O O O O Hf O O Hf Hf Hf Hf O O Hf Hf O O O Hf Hf O O O O O O Hf O O Hf Hf O O O O Hf O O Hf O O O Hf O Hf O Tl O Al Al O Tl Tl Tl O O Tl O O Tl", "tags": "01010001011101111101010101100000111011110001101110110101101000011001101012222211222222211221121212121111111222211221222111212212121221111122111111111111111111", "positions_angstrom": [[0.085, 1.847, 6.34], [1.098, 8.245, 9.383], [5.733, 1.923, 9.003], [7.854, 3.767, 11.908], [9.48, 2.924, 5.709], [9.494, 8.159, 6.28], [8.336, 3.964, 6.336], [9.38, 8.574, 14.42], [6.788, 7.422, 6.05], [2.984, 2.609, 11.498], [6.891, 0.832, 9.161], [2.433, 10.051, 11.612], [6.843, 3.628, 5.761], [2.015, 3.865, 11.821], [4.724, 8.39, 11.264], [1.181, 4.552, 14.337], [4.04, 7.489, 12.414], [7.939, 8.565, 13.588], [8.656, 5.58, 6.231], [7.185, 6.197, 12.67], [0.212, 9.227, 6.631], [9.124, 4.407, 11.143], [4.4, 2.756, 8.608], [8.397, 4.429, 14.342], [8.275, 7.118, 6.712], [8.858, 7.003, 9.735], [1.489, 9.237, 10.563], [4.267, 8.167, 5.269], [3.259, 9.254, 6.019], [3.869, 7.798, 8.387], [1.657, 8.867, 5.908], [5.261, 3.991, 6.022], [4.191, 2.518, 12.528], [8.525, 5.475, 10.094], [9.985, 7.097, 14.254], [4.216, 2.88, 5.397], [3.999, 9.849, 11.181], [4.869, 2.877, 14.0], [7.297, 4.651, 13.225], [3.576, 3.053, 9.977], [1.594, 2.156, 5.791], [10.28, 0.24, 6.144], [2.362, 7.375, 8.815], [4.686, 7.752, 9.774], [10.156, 9.844, 13.772], [8.092, 7.309, 8.332], [8.332, 1.508, 9.283], [2.199, 1.164, 11.482], [5.82, 1.616, 14.347], [3.715, 9.208, 7.589], [2.648, 7.624, 13.281], [8.508, 7.886, 11.027], [5.203, 6.975, 5.948], [5.823, 4.18, 13.647], [8.313, 3.641, 7.916], [6.219, 8.586, 11.774], [7.487, 7.732, 12.286], [0.012, 2.103, 7.942], [10.496, 7.082, 9.623], [4.516, 6.73, 7.388], [3.172, 1.799, 6.068], [5.078, 5.465, 5.322], [3.427, 1.845, 7.679], [10.23, 4.981, 12.128], [9.923, 3.372, 10.145], [3.462, 0.288, 5.512], [4.916, 3.97, 7.634], [3.831, 3.275, 15.156], [6.665, 9.835, 9.044], [9.313, 2.744, 8.81], [1.232, 4.956, 12.788], [0.502, 9.185, 8.25], [8.088, 2.512, 19.975], [4.312, 4.382, 21.918], [1.836, 2.627, 23.676], [4.645, 6.132, 23.73], [9.894, 2.625, 23.731], [1.836, 6.129, 23.677], [2.988, 4.025, 17.883], [9.447, 6.499, 18.222], [3.202, 9.629, 22.203], [7.084, 9.63, 23.675], [5.79, 7.878, 23.305], [0.538, 4.374, 23.306], [4.312, 0.88, 21.919], [1.784, 7.88, 21.718], [0.537, 7.876, 23.305], [2.79, 7.585, 17.782], [2.281, 1.605, 17.599], [0.54, 0.875, 23.306], [8.453, 9.628, 22.203], [4.771, 1.114, 18.672], [1.781, 6.456, 12.516], [9.564, 0.876, 21.918], [1.985, 3.06, 16.094], [7.035, 7.875, 21.718], [3.08, 2.648, 20.095], [1.836, 9.627, 23.676], [10.483, 8.312, 18.721], [7.086, 6.131, 23.678], [2.223, 9.213, 12.987], [2.505, 9.666, 19.935], [7.104, 4.48, 19.588], [8.708, 4.413, 18.385], [0.122, 3.688, 16.671], [1.803, 7.763, 19.489], [1.909, 4.506, 19.6], [3.201, 6.131, 22.203], [5.787, 0.878, 23.306], [4.644, 9.628, 23.73], [7.082, 2.627, 23.675], [0.352, 0.223, 15.424], [9.114, 9.799, 18.078], [9.895, 6.126, 23.728], [1.784, 4.378, 21.72], [5.914, 6.137, 19.203], [8.451, 2.625, 22.204], [8.452, 6.126, 22.203], [4.642, 2.632, 23.731], [8.146, 9.642, 20.081], [7.473, 0.498, 17.955], [3.019, 6.144, 20.14], [9.562, 4.374, 21.919], [0.583, 5.92, 19.361], [3.202, 2.63, 22.203], [7.034, 0.878, 21.719], [0.588, 2.946, 19.506], [5.787, 4.38, 23.307], [9.559, 2.546, 18.357], [7.032, 4.38, 21.72], [8.325, 6.258, 20.106], [1.785, 0.88, 21.718], [9.563, 7.877, 21.916], [6.786, 7.839, 19.695], [7.954, 8.02, 18.083], [0.514, 6.503, 16.694], [6.467, 0.574, 19.627], [10.344, 0.582, 19.141], [4.313, 7.88, 21.916], [9.894, 9.626, 23.73], [1.734, 0.998, 19.491], [1.428, 9.39, 16.273], [9.914, 5.351, 15.385], [5.529, 9.331, 19.646], [6.719, 7.693, 15.959], [1.504, 1.666, 14.832], [4.106, 2.716, 18.594], [1.79, 7.677, 16.331], [5.658, 3.528, 18.671], [1.618, 4.775, 8.951], [7.132, 2.478, 16.276], [6.987, 0.787, 12.488], [9.146, 9.105, 15.959], [8.457, 6.058, 16.496], [4.565, 5.782, 17.146], [2.708, 7.366, 14.842], [9.691, 1.084, 16.814], [4.092, 10.032, 16.887]]}, "structure_after_r2SCAN": {"cell_angstrom": [10.5, 10.5, 29.0], "elements": "Si Si O O O O Si Si O Si Si Si O O Si O O O O O Si Si Si O Si Si O O Si Si O Si O O O O O Si Si O O O O O O O O O O O Si O Si O O O Si O O O Si O O O O O O O O Si Si O O O O O O O O Hf Hf O Hf Hf O O Hf O O Hf Hf O O O Hf O O O O O O O Hf O O Hf Hf Hf Hf O O Hf Hf O O O Hf Hf O O O O O O Hf O O Hf Hf O O O O Hf O O Hf O O O Hf O Hf O Tl O Al Al O Tl Tl Tl O O Tl O O Tl", "tags": "01010001011101111101010101100000111011110001101110110101101000011001101012222211222222211221121212121111111222211221222111212212121221111122111111111111111111", "positions_angstrom": [[0.085, 1.847, 6.34], [1.119, 8.275, 9.396], [5.733, 1.923, 9.003], [7.917, 3.943, 11.983], [9.48, 2.924, 5.709], [9.494, 8.159, 6.28], [8.336, 3.964, 6.336], [9.534, 9.002, 14.186], [6.788, 7.422, 6.05], [2.991, 2.744, 11.49], [6.896, 0.828, 9.197], [2.47, 10.171, 11.544], [6.843, 3.628, 5.761], [2.015, 4.008, 11.758], [4.788, 8.538, 11.195], [1.236, 4.891, 14.26], [4.164, 7.656, 12.383], [8.052, 8.91, 13.423], [8.656, 5.58, 6.231], [7.243, 6.477, 12.559], [0.212, 9.227, 6.631], [9.158, 4.511, 11.134], [4.4, 2.756, 8.608], [8.432, 4.873, 14.34], [8.275, 7.118, 6.712], [8.885, 7.067, 9.723], [1.526, 9.326, 10.515], [4.267, 8.167, 5.269], [3.259, 9.254, 6.019], [3.869, 7.798, 8.387], [1.657, 8.867, 5.908], [5.261, 3.991, 6.022], [4.21, 2.746, 12.502], [8.522, 5.553, 10.086], [10.14, 7.511, 14.065], [4.216, 2.88, 5.397], [4.02, 9.972, 11.05], [4.935, 3.193, 13.934], [7.347, 4.967, 13.196], [3.578, 3.115, 9.954], [1.594, 2.156, 5.791], [10.28, 0.24, 6.144], [2.362, 7.375, 8.815], [4.714, 7.803, 9.749], [10.292, 10.238, 13.451], [8.092, 7.309, 8.332], [8.342, 1.52, 9.294], [2.236, 1.288, 11.461], [5.915, 1.944, 14.234], [3.715, 9.208, 7.589], [2.746, 7.771, 13.206], [8.568, 8.074, 10.918], [5.203, 6.975, 5.948], [5.846, 4.505, 13.52], [8.313, 3.641, 7.916], [6.283, 8.83, 11.652], [7.562, 8.009, 12.191], [0.012, 2.103, 7.942], [10.523, 7.104, 9.619], [4.516, 6.73, 7.388], [3.172, 1.799, 6.068], [5.078, 5.465, 5.322], [3.427, 1.845, 7.679], [10.295, 5.177, 12.022], [9.894, 3.423, 10.14], [3.462, 0.288, 5.512], [4.916, 3.97, 7.634], [3.949, 3.651, 15.105], [6.692, 9.868, 8.838], [9.313, 2.744, 8.81], [1.286, 5.174, 12.696], [0.502, 9.185, 8.25], [8.124, 3.226, 19.902], [4.441, 5.091, 21.791], [1.965, 3.336, 23.548], [4.774, 6.84, 23.602], [10.023, 3.333, 23.603], [1.965, 6.838, 23.549], [3.011, 4.686, 17.713], [9.559, 7.151, 18.1], [3.331, 10.337, 22.075], [7.214, 10.339, 23.547], [5.919, 8.586, 23.177], [0.667, 5.083, 23.178], [4.441, 1.588, 21.791], [1.913, 8.588, 21.59], [0.666, 8.584, 23.177], [2.921, 8.155, 17.66], [2.627, 2.215, 17.573], [0.669, 1.584, 23.178], [8.582, 10.336, 22.075], [5.234, 1.974, 18.382], [1.899, 6.634, 12.354], [9.693, 1.585, 21.79], [2.069, 3.519, 16.001], [7.164, 8.584, 21.59], [3.227, 3.321, 19.956], [1.965, 10.336, 23.548], [10.69, 8.973, 18.489], [7.215, 6.839, 23.55], [2.318, 9.351, 12.923], [2.674, 10.346, 19.784], [7.191, 5.214, 19.467], [8.779, 5.017, 18.234], [0.166, 4.153, 16.554], [1.968, 8.415, 19.369], [1.998, 5.171, 19.464], [3.33, 6.84, 22.076], [5.916, 1.587, 23.178], [4.773, 10.337, 23.602], [7.211, 3.336, 23.547], [0.556, 0.609, 15.122], [9.385, 10.449, 17.906], [10.024, 6.834, 23.6], [1.914, 5.087, 21.592], [6.081, 6.935, 19.044], [8.58, 3.334, 22.076], [8.581, 6.835, 22.075], [4.771, 3.34, 23.603], [8.334, 10.363, 19.921], [8.006, 1.541, 17.907], [3.139, 6.803, 20.008], [9.691, 5.083, 21.791], [0.693, 6.616, 19.264], [3.331, 3.339, 22.075], [7.163, 1.586, 21.591], [0.682, 3.594, 19.35], [5.916, 5.088, 23.179], [9.648, 3.113, 18.172], [7.161, 5.088, 21.592], [8.47, 6.95, 19.952], [1.914, 1.589, 21.59], [9.692, 8.586, 21.788], [6.95, 8.61, 19.555], [8.141, 8.747, 17.925], [0.632, 6.978, 16.586], [6.806, 1.389, 19.497], [10.511, 1.224, 19.049], [4.442, 8.589, 21.789], [10.023, 10.334, 23.602], [1.858, 1.682, 19.434], [1.679, 9.796, 15.906], [9.985, 5.844, 15.314], [5.771, 10.145, 19.375], [6.821, 8.387, 15.844], [1.71, 2.119, 14.693], [4.185, 3.378, 18.414], [1.944, 8.104, 16.2], [5.636, 4.415, 18.576], [1.602, 4.82, 9.004], [6.872, 3.271, 16.35], [6.724, 1.165, 12.267], [9.344, 9.621, 15.698], [8.575, 6.704, 16.358], [4.743, 6.358, 17.009], [2.801, 7.502, 14.759], [10.13, 1.51, 16.632], [4.307, 10.574, 17.015]]}, "run_times": ["melt and quench of 2 cells with the learned potential PET-MAD, 64 runs (158 atoms): 2,006 to 5,754 s each on 4 vCPUs (AMD EPYC, Intel Xeon).", "r²SCAN relaxation, 123 runs (158 atoms): 98 to 1,261 s each on 16 vCPUs (AMD EPYC, Intel Xeon).", "HSE06 single point, 4 runs (158 atoms): 378 to 661 s each on 16 vCPUs (AMD EPYC, Intel Xeon)."]}